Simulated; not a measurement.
{"formula": "Ta2Co3Ru3", "space_group": "Pmmm", "property": "relaxed structure and formation energy", "method": {"name": "r²SCAN", "program": "dft", "known_error": "On magnetic metals in our tests, it missed measured formation enthalpies by 0.08 eV per atom and volumes by 2% on average. Its competing phases and elements may have used any of our builds. Put on one zero, their energies agreed within 0.13 meV per atom in nine of ten, but about one magnetic run in fifty ended in another state."}, "notes": ["A learned potential took the relaxation's first steps, and DFT finished it. No distortion of lower symmetry was looked for, except any that an order of spins or orbitals brings, so the crystal may be unstable against one.", "The values with spin–orbit coupling rest on a further run, with no atom moved and the spins started along c. All the others leave it out.", "The hull is built from a list of measured and predicted phases of these elements, in the same method. Most of those were relaxed by a learned potential and then loosely by DFT, which in a few left the potential's cell as it was.", "In our tests the cohesive energies of 22 transition metals missed by 0.4 eV per atom on average, and a compound carries its elements' errors in proportion.", "The states at the Fermi level are averaged over about 0.1 eV.", "A label such as Co1 counts that element's sites, in the structure's order.", "The formation energy is relative to bcc Ta, ferromagnetic fcc Co (lower in r²SCAN than its usual form) and hcp Ru.", "Our list of phases has no other structure of this formula, so none was compared.", "r²SCAN puts the magnetic metals Cr, Fe and Co too low in energy beside many of their compounds, so one that has been made can seem unstable, most of all where that element is among its competing phases. In our tests, the formation energies of CoSb, Co₂P, Zr₂Co, HfCo₂, FeGe, FeSi and Cr₃Si lay about 0.1 to 0.2 eV per atom above measured ones, but those of Pt's alloys with Cr or Fe (CrPt₃, FePt, FePt₃ and Fe₃Pt) lay about as far below.", "r²SCAN can give a metal moments that are too large, or that the real one lacks, and can choose the wrong order."], "values": {"formation_energy_eV_per_atom": -0.153, "energy_above_hull_meV_per_atom": 101, "cohesive_energy_eV_per_atom": 6.28, "band_gap_eV": 0.0, "states_at_fermi_level_per_eV_per_atom": 0.83, "unenhanced_sommerfeld_coefficient_mJ_per_K2_per_mol_of_atoms": 1.96, "density_g_per_cm3": 12.97, "volume_Å3_per_atom": 13.47, "magnetic_order": "antiferromagnetic", "kind_of_order_is_decided_in_this_method": true, "net_moment_μB_per_formula_unit": 0.0, "formation_energy_with_spin_orbit_eV_per_atom": -0.156, "band_gap_with_spin_orbit_eV": 0.0, "states_at_fermi_level_with_spin_orbit_per_eV_per_atom": 0.83, "dimensions_of_bonding": 3, "is_polar": false, "nearest_neighbours_Å": {"Co–Ru": 2.62, "Ta–Co": 2.65, "Ta–Ru": 2.65}, "neighbours": {"Ta": "6 Co (2 at 2.65 and 4 at 2.68 Å) and 6 Ru (2 at 2.65, 2 at 2.68 and 2 at 2.69 Å) [cuboctahedron]", "Co1": "4 Ta at 2.65 Å, 4 Co at 2.66 Å and 4 Ru at 2.68 Å [cuboctahedron]", "Co2": "6 Ru (2 at 2.62, 2 at 2.68 and 2 at 2.71 Å), 2 Co at 2.66 Å and 4 Ta at 2.68 Å [cuboctahedron]", "Ru1": "4 Ta at 2.65 Å, 4 Ru at 2.68 Å and 4 Co at 2.71 Å [cuboctahedron]", "Ru2": "8 Co (4 at 2.62 and 4 at 2.68 Å) and 4 Ta at 2.68 Å [cuboctahedron]", "Ru3": "4 Co at 2.68 Å, 4 Ru at 2.68 Å and 4 Ta at 2.69 Å [cuboctahedron]"}, "shortest_distances_of_other_pairs_Å": {"Ta–Ta": 3.74}, "lowest_mixture_of_other_formulas": [{"formula": "Ta3Ru5", "space_group": "Pbam", "share_of_atoms": 0.5, "formation_energy_eV_per_atom": -0.401, "structure_is_by_analogy": true}, {"formula": "Co", "share_of_atoms": 0.375}, {"formula": "TaRu", "space_group": "P2/m", "share_of_atoms": 0.125, "formation_energy_eV_per_atom": -0.429, "structure_is_from": "our own calculations"}], "energy_above_that_mixture_meV_per_atom": 101}, "structure": {"cell": {"a": 3.737, "b": 3.838, "c": 7.516}, "sites": [["Ta", "2q", 0, 0, 0.2492], ["Co", "1b", 0.5, 0, 0], ["Co", "2t", 0.5, 0.5, 0.2449], ["Ru", "1d", 0.5, 0, 0.5], ["Ru", "1e", 0, 0.5, 0], ["Ru", "1g", 0, 0.5, 0.5]], "relaxed_in": "r²SCAN", "before_relaxation": {"source": "a calculated one from the Alexandria database", "space_group": "Pmmm", "cell": {"a": 3.762, "b": 3.803, "c": 7.56}, "sites": [["Ta", "2q", 0, 0, 0.2441], ["Co", "1b", 0.5, 0, 0], ["Co", "2t", 0.5, 0.5, 0.2431], ["Ru", "1d", 0.5, 0, 0.5], ["Ru", "1e", 0, 0.5, 0], ["Ru", "1g", 0, 0.5, 0.5]]}}, "run_times": {"relaxation_and_ground_state": ["The learned potential PET-OMat, first guess at the structure, which DFT may not use (8 atoms): 8 s on 4 vCPUs (AMD EPYC).", "r²SCAN single point, 13 runs (8 atoms): from 12 s (294 k-points, light settings) to 38 s (300 k-points, spin-polarised, light settings) on 4 vCPUs (Intel Xeon), summing to 6.2 min.", "r²SCAN single point, 20 runs (spin-polarised): from 10 s (8 atoms, 810 k-points) to 58 s (16 atoms, 400 k-points) on 16 vCPUs, summing to 7.3 min.", "r²SCAN relaxation, 6 runs: from 9 s (8 atoms, 336 k-points, 7 steps) to 66 s (16 atoms, 400 k-points, spin-polarised, 4 steps) on 16 vCPUs, summing to 3.7 min.", "r²SCAN single point with band energies (16 atoms, 400 k-points, bands at 206 k-points, spin-polarised): 2.7 min on 16 vCPUs (Intel Xeon).", "r²SCAN single point with density of states (16 atoms, 108 k-points, 864-point k-mesh for the density of states, spin-polarised): 20 s on 16 vCPUs (AMD EPYC).", "r²SCAN+SOC single point with density of states (16 atoms, 108 k-points, 864-point k-mesh for the density of states): 91 s on 16 vCPUs (AMD EPYC).", "Together these used 4.6 vCPU-hours."]}}